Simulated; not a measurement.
{"formula": "Ba2Mg3F10", "space_group": "C2/m", "property": "point defect", "of": {"defect": "interstitial H"}, "method": {"name": "DD-RSH-CAM supercell at one k-point, with the atoms held where r²SCAN left them after a search in PBEsol, and corrected for its size", "program": "VASP 6.6.1, with our DFT code for the band gap and the permittivities, and pydefect 0.10.1 for the correction", "known_error": "Hydrogen's levels were 0.13 eV from measured ones on average in eight semiconductors, though in wide gaps it came out deep where a shallow state is also seen."}, "notes": ["Charges from +1 to −1 were calculated, in a supercell of 60 atoms whose images lie 9.7 Å apart. There, at one mean-value k-point, away from Γ, VASP relaxed eleven defect structures with PBEsol, and then, with r²SCAN, the best at each charge that the defect held. A relaxation stops, often at its first step in the second functional, once it is predicted to gain under 4 meV more in the first or 8 meV in the second, and that gain is counted. One that runs out of steps may have up to 50 meV left. The size correction (after Kumagai and Oba) uses a static permittivity of 8.7 to 11.4 by axis.", "Only its likeliest places were calculated, so a lower one may have been missed. Only the nearest neighbours are listed, so longer bonds may be left out.", "In our tests on seven alkali halides, DD-RSH-CAM's gap was within 0.45 eV of the measured one in five, and 0.8 and 1.3 eV too wide in the two fluorides. So this gap may be too wide, and levels may lie nearer one edge or both than is given.", "The remaining notes are on the crystal's structure and ground state.", "The gap of a halide in r²SCAN is typically 25 to 35% too narrow, by our tests."], "caution": "Some of these results are doubtful; see the notes after them.", "values": {"host_band_gap_eV": 13.41, "stable_charges": [1, -1], "transition_levels": [{"charges": "+1/-1", "above_valence_band_eV": 9.01, "below_conduction_band_eV": 4.4}]}, "structure": {"cell": {"a": 18.487, "b": 5.931, "c": 7.783, "beta": 112}, "sites": [["Ba", "4i", 0.1143, 0, 0.7203], ["Ba", "4i", 0.2172, 0, 0.3154], ["Mg", "4g", 0, 0.2465, 0], ["Mg", "4i", 0.3227, 0, 0.984], ["Mg", "4i", 0.4262, 0, 0.5456], ["F", "4e", 0.25, 0.25, 0], ["F", "4h", 0, 0.2805, 0.5], ["F", "4i", 0.0168, 0, 0.1801], ["F", "4i", 0.2634, 0, 0.7195], ["F", "4i", 0.3664, 0, 0.2566], ["F", "4i", 0.4781, 0, 0.8179], ["F", "8j", 0.1107, 0.2473, 0.0263], ["F", "8j", 0.148, 0.262, 0.4736]], "relaxed_in": "r²SCAN", "starting_structure": "a calculated one from the Materials Project"}, "ground_state": {"method": "r²SCAN", "program": "our DFT code", "energy_above_hull_meV_per_atom": 0, "magnetic_order": "none"}, "notes_on_the_results": {"notes": ["VASP then ran DD-RSH-CAM on three of the defect's structures and on the perfect cell, with the atoms held. Those are the states that were stable in r²SCAN or might become so, and the hybrid hasn't tested any other charge. The valence-band top is the perfect cell's highest level, moved by r²SCAN's step from its k-point to the true top, and the gap of 13.4 eV is DD-RSH-CAM's by our DFT code. DD-RSH-CAM's share of exact exchange falls from 100% at short range to 45% at long range, which is the inverse of the crystal's electronic permittivity, and is half way between at 0.3 Å.", "As the Fermi level rises through the gap, the defect's charge goes from +1 to −1. (+1/−1) lies 9.01 eV above the valence-band top and 4.40 eV below the conduction-band bottom. It takes more than one electron at once (negative U), and there the charge 0 lies 1.38 eV higher.", "Counting from the valence-band top, the study from r²SCAN's energies, in HSE06's gap of 9.5 eV, has (+1/−1) at 6.20 eV. That puts (+1/−1) 3.28 eV below HSE06's conduction-band bottom.", "At a charge of +1, it has 2 F at 1.12 to 1.17 Å. At a charge of −1, it has 1 Mg at 1.84 Å and 2 Ba at 2.40 Å, and 2 F atoms have moved 0.7 Å away from it.", "At a charge of +1, DD-RSH-CAM leaves a force of 0.9 eV/Å, net of any in the perfect cell, on an atom, so that state might gain up to some tenths of an eV by relaxing."]}, "run_times": {"this_property": ["Our DFT code, r²SCAN DFPT permittivity and Born charges with their ground state (30 atoms, 24 k-points, further k-points of its own for the field's response): 4 s on one H100 GPU.", "Our DFT code, RPA@r²SCAN dielectric matrix at one q-point with its ground state (30 atoms, 3 k-points, 1,651 empty bands, 150 eV screening cutoff): 61 s on 16 vCPUs (AMD EPYC).", "Our DFT code, DD-RSH-CAM single point (30 atoms, 16 k-points): 1.8 min on 16 vCPUs (AMD EPYC).", "Our DFT code, DD-RSH-CAM's screened stand-in single point with band energies (30 atoms, 16 k-points, bands at 1 k-point): 2.2 min on 16 vCPUs (AMD EPYC).", "Our DFT code, r²SCAN single point (30 atoms, 24 k-points): 8 s on 16 vCPUs (Intel Xeon).", "Our DFT code, HSE06 single point with band energies (30 atoms, 16 k-points, bands at 1 k-point): 2.1 min on 16 vCPUs (AMD EPYC).", "Our DFT code, r²SCAN single point with band energies (30 atoms, 48 k-points, bands at 4 k-points): 13 s on 16 vCPUs (AMD EPYC).", "Our DFT code, r²SCAN DFPT Γ-point phonons, permittivity and Born charges with their ground state (30 atoms, 24 k-points, further k-points of its own for the field's response): 5 s on one H100 GPU.", "pydefect, finite-size charge corrections, 13 runs: 2 to 3 s each on 4 vCPUs, summing to 29 s.", "Its runs, timed or not, include those on the perfect crystal, and the semilocal search for the defect's structures."]}}